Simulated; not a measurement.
{"formula": "Sc2Ta", "space_group": "C2/m", "property": "relaxed structure and formation energy", "method": {"name": "r²SCAN", "program": "dft", "known_error": "On alloys and other crystals with few anions or none in our tests, it missed measured formation enthalpies by 0.05 eV per atom and volumes by 1.5% on average. Its competing phases and elements may have used any of our builds. Put on one zero, their energies agreed within 0.13 meV per atom in nine of ten, but about one magnetic run in fifty ended in another state."}, "notes": ["A learned potential took the relaxation's first steps, and DFT finished it. No distortion of lower symmetry was looked for, except any that an order of spins or orbitals brings, so the crystal may be unstable against one.", "The values with spin–orbit coupling rest on a further run, with no atom moved. All the others leave it out.", "The hull is built from a list of measured and predicted phases of these elements, in the same method. Most of those were relaxed by a learned potential and then loosely by DFT, which in a few left the potential's cell as it was.", "In our tests the cohesive energies of 22 transition metals missed by 0.4 eV per atom on average, and a compound carries its elements' errors in proportion.", "The states at the Fermi level are averaged over about 0.1 eV.", "A label such as Sc1 counts that element's sites, in the structure's order.", "The formation energy is relative to hcp Sc (ferromagnetic in r²SCAN, unlike the real metal; the moments lower that metal by about 40 meV per Sc atom) and bcc Ta.", "Our list of phases has no other structure of this formula, so none was compared."], "values": {"formation_energy_eV_per_atom": 0.116, "energy_above_hull_meV_per_atom": 119, "cohesive_energy_eV_per_atom": 5.22, "band_gap_eV": 0.0, "states_at_fermi_level_per_eV_per_atom": 0.81, "unenhanced_sommerfeld_coefficient_mJ_per_K2_per_mol_of_atoms": 1.91, "density_g_per_cm3": 6.89, "volume_Å3_per_atom": 21.78, "magnetic_order": "none", "formation_energy_with_spin_orbit_eV_per_atom": 0.114, "band_gap_with_spin_orbit_eV": 0.0, "states_at_fermi_level_with_spin_orbit_per_eV_per_atom": 0.82, "dimensions_of_bonding": 3, "is_polar": false, "nearest_neighbours_Å": {"Ta–Ta": 2.7, "Sc–Ta": 2.96, "Sc–Sc": 3.07}, "neighbours": {"Sc1": "8 Sc at 3.07 to 3.38 Å and 5 Ta (2 at 3.08 and 3 at 3.13 Å)", "Sc2": "3 Ta (1 at 2.96 and 2 at 3.06 Å) and 9 Sc at 3.07 to 3.38 Å [anticuboctahedron]", "Ta": "3 Ta (1 at 2.70 and 2 at 3.07 Å) and 8 Sc at 2.96 to 3.13 Å"}, "lowest_mixture_of_other_formulas": [{"formula": "Sc", "share_of_atoms": 0.667}, {"formula": "Ta", "space_group": "P-42_1m", "share_of_atoms": 0.333, "formation_energy_eV_per_atom": -0.01, "lies_below_the_elements_reference": true, "structure_is_from": "the Materials Project"}], "energy_above_that_mixture_meV_per_atom": 119}, "structure": {"cell": {"a": 11.611, "b": 3.066, "c": 8.637, "beta": 121.8}, "sites": [["Sc", "4i", 0.1143, 0, 0.3439], ["Sc", "4i", 0.355, 0, 0.9765], ["Ta", "4i", 0.3816, 0, 0.3372]], "relaxed_in": "r²SCAN", "before_relaxation": {"source": "a calculated one from the Open Quantum Materials Database", "space_group": "C2/m", "cell": {"a": 11.447, "b": 3.055, "c": 8.573, "beta": 121.66}, "sites": [["Sc", "4i", 0.114, 0, 0.3421], ["Sc", "4i", 0.3561, 0, 0.977], ["Ta", "4i", 0.3799, 0, 0.3362]]}}, "notes_on_the_results": {"notes": ["No lower state came from starting with parallel or opposed spins."]}, "run_times": {"relaxation_and_ground_state": ["The learned potential PET-MAD, first guess at the structure, which DFT may not use (6 atoms): 17 s on 4 vCPUs (AMD EPYC).", "r²SCAN single point, 16 runs (6 atoms): from 7 s (288 k-points, light settings) to 65 s (240 k-points, spin-polarised, light settings) on 4 vCPUs, summing to 9.1 min.", "r²SCAN single point, 2 runs (12 atoms, spin-polarised, light settings): 19 s (144 k-points) and 24 s (120 k-points) on 16 vCPUs (Intel Xeon).", "r²SCAN relaxation (6 atoms, 300 k-points, 6 steps): 12 s on 16 vCPUs (Intel Xeon).", "r²SCAN single point with band energies (6 atoms, 400 k-points, bands at 482 k-points): 12 s on 16 vCPUs (Intel Xeon).", "r²SCAN single point with density of states (6 atoms, 144 k-points, 1,152-point k-mesh for the density of states): 7 s on 16 vCPUs (Intel Xeon).", "r²SCAN+SOC single point with density of states (6 atoms, 144 k-points, 1,152-point k-mesh for the density of states): 41 s on 16 vCPUs (Intel Xeon).", "Together these used 68 vCPU-minutes."]}}